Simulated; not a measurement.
{"reaction": "[Ti(H₂O)₆]³⁺ + SO₄²⁻ ⇌ [Ti(SO₄)(H₂O)₅]⁺ + H₂O", "what": "Binding of SO₄²⁻, to give Ti(III) with 1 × sulfate, at a net charge of +1", "ligand": {"name": "sulfate", "as_a_neutral_molecule": "H₂SO₄", "SMILES_without_its_movable_protons,_and_with_its_donors_numbered": "[O-:1]S([O-:2])(=[O:3])=[O:4]"}, "about": "An equilibrium in water at 25 °C and infinite dilution, of the sort that decides what wet etches, cleans and polishes dissolve and keep in solution. A complex here has one central atom, and is given in its lowest form found, with whatever number of bound waters that has. Ions and ligands are crossed to fill series, so many of these species would really precipitate, polymerise or react further, or form too slowly to be seen, and none of that is considered.", "series": ["Binding of SO₄²⁻, to give M(III) with 1 × sulfate, at a net charge of +1", "Binding of L, with a charge of −2, to give Ti(III) with 1 × L, at a net charge of +1", "Binding of SO₄²⁻, to give Ti(III) with n × sulfate, at a net charge of +3 − 2n"], "method": {"solvent": "There are two models of the water, both inside a continuum. The fuller one gives each solute 12 explicit outer waters, beyond any that are bound to its centre. The other has no outer waters. The continuum has no hydrogen bonds, and hydrates small or highly charged ions too weakly, so without outer waters a reaction that neutralises charge is often too favourable by many powers of ten.", "structures": "The learned potential OrbMol-v2, with a cheap continuum and corrections from DFT, searched the number of bound waters, the donors, the protons' places, the shape and the conformation. The lowest forms were then relaxed in B3LYP-D4 by PySCF, in C-PCM water with SMD's radii, with def2-SVP on H to F, def2-TZVP on heavier atoms (less the main groups' f functions), and diffuse functions on N, chalcogens and halogens. They were ranked by their free energy in ωB97M-V, the main method, less 8 kJ/mol for each bound water, which is our estimate of its gain from outer waters. The lowest was given outer waters, as were any close second and any likely form with one or two more bound waters, which may last only among outer ones. The lowest of those was then taken, by that method and the potential's vibrations, or by DFT's own where those were in doubt. It's used in every method. The model with no outer waters uses the form from which that cluster was begun, which needn't be its own lowest. Except under its clusters, a species is described below as it is with no outer waters.", "outer_waters": "The learned potential searched about 250 arrangements of the outer waters on that form, and B3LYP-D4 relaxed the whole of the likeliest cluster in which the solute keeps its protons and ligands. Its vibrations are from one-sided differences of DFT's forces, less the potential's estimate of their anharmonic error. A solute X has the chemical potential of X(H₂O)₁₂, less that of (H₂O)₁₂ at a twelfth of the liquid's concentration. One minimum so stands for the liquid's many arrangements. Bound waters may come off as it relaxes, which leaves more than 12 outer ones, and those further ones are subtracted at water's own chemical potential. The solute's conformation isn't searched again among the waters, so it may keep an inner hydrogen bond that they would really open. A free ligand, or an ion with only water's ligands, usually has the mean of two or three independent searches. Any CCSD(T) value with outer waters is ωB97M-V's, plus what CCSD(T) changes in the reaction without them, in which each proton is for this counted as H₃O⁺ less H₂O. There is none if a species has another form among the waters.", "free_energies": "All methods share the terms for nuclear motion: a rigid rotor with B3LYP-D4's unscaled harmonic vibrations, from differences of its forces, with Grimme's free-rotor entropy for modes under about 100 cm⁻¹. Small imaginary wavenumbers, which waters' nearly free turns often give, count as real. The terms include the spin's multiplicity and the symmetry number, which for a complex and its clusters is that of its donors on the nearest ideal polyhedron, halved if it's chiral and its ligand isn't. A linear complex has the whole molecule's, if that is larger. Other forms, conformers and orbital degeneracy aren't counted. Solutes are at 1 mol/L, and water is the pure liquid.", "stand_ins": "So it searched again, with a closed-shell element standing in for the centre, for the outer waters of [Ti(H₂O)₆]³⁺, and for the outer waters of [Ti(SO₄)(H₂O)₅]⁺. DFT relaxed both results with the real element, and the second was taken if it was clearly lower or a new form.", "energies": "Final energies are single points by PySCF, in the def2-TZVPD basis with density fitting, in SMD's continuum of water at 25 °C, with SMD18's radii for Br and I and at least 2 Å for each metal. Elements past Kr have def2's scalar-relativistic core potentials, and there is no other relativity, no spin–orbit coupling and no counterpoise correction. The second continuum is C-PCM, with 1.2 times the van der Waals radii (1.32 Å for H, and at least 2.4 Å for metals) and no surface tensions. The values in a vacuum are on the same structures. There most ions with two or more negative charges don't bind their last electrons, which only the basis holds in. Open shells are unrestricted. Several fillings of the centre's open shell were tried where its levels lie close.", "water": "With outer waters, a water molecule's chemical potential is the step from (H₂O)₁₂ to (H₂O)₁₃, by the means of about 16 searches of each. Without them, it's that of one molecule in the continuum, at 55.34 mol/L.", "properties": "Charges, spins and Wiberg's bond orders are of ωB97M-V's orbitals in SMD, in intrinsic atomic orbitals that are built on the free atoms' Hartree–Fock orbitals. The frontier levels are that calculation's too, where the lowest empty one is often a diffuse state, and the dipole is about the centre of mass.", "tests": "Of 464 species that were searched again with twice the starts, 13 came out over 14 kJ/mol lower with outer waters, which is 2.5 powers of ten in a constant, and 13 as much higher. The largest fall was 25 kJ/mol. Of 925 searches of outer waters on ions that had several, 1 ended over 25 kJ/mol above their middle one, or the lower of two. Such a stray is left out, but wouldn't be noticed in a complex with a ligand, which nearly always has only one. In 189 reactions with no outer waters, ωB97M-V/def2-QZVPPD was 2.9 kJ/mol from the main method on average (4.2% of their free energies' mean size). In 189 reactions with no outer waters, ωB97M-V by Psi4 was 0.9 kJ/mol from the main method on average (1.3% of their free energies' mean size).", "runs": "The runs below include those on rival forms, whose warnings needn't apply to the forms that are used."}, "results": [{"model": "with 12 outer waters", "equation": "[Ti(H₂O)₆]³⁺ + SO₄²⁻ ⇌ [Ti(SO₄)(H₂O)₅]⁺ + H₂O", "known_error": "Against 553 binding constants that were measured, or follow from measured constants, ωB97M-V's values with 12 outer waters were 2.5 powers of ten off on average (50% of their mean size), with a mean error of +1.8. The other methods' average misses were: PBE0-D3(BJ) 3.3, r²SCAN-D4 2.9, CCSD(T) 2.5 (on 131). Between like-charged cases that differ only in the ion or the ligand, the 2741 changes were off by 67% of their measured mean size, and 92% of the 1754 of a power of ten or more had the right sign. Within one oxidation state, the 2708 changes were off by 67% of their measured mean size, and 92% of the 1736 of a power of ten or more had the right sign. The check of ωB97M-V, whose marks were 2 powers of ten, 50% and 85%, was missed. For the 270 with a ligand that we class, like this one, as binding by one donor, the mean error was +0.3, with a standard deviation of 1.9. For the 22 with this case's charges, the mean error was +1.6, with a standard deviation of 1.7. For the 24 with this ligand, the mean error was +0.9, with a standard deviation of 1.7. Too few have this ion to give an error for those.", "scatter": "Independent searches of one solute's outer waters scatter by about 6 kJ/mol, which here is a standard deviation of about 1.4 in the value.", "log₁₀ K of binding": {"ωB97M-V": 5.5, "PBE0-D3(BJ)": 6.5, "r²SCAN-D4": 6.0}, "agreement": "The 3 methods agree in sign, and span 1.0, or 18% of ωB97M-V's value. They share the structures and the model of the water, whose errors aren't in that spread."}, {"model": "with no outer waters", "equation": "[Ti(H₂O)₆]³⁺ + SO₄²⁻ ⇌ [Ti(SO₄)(H₂O)₅]⁺ + H₂O", "known_error": "Against 553 binding constants that were measured, or follow from measured constants, ωB97M-V's values with no outer waters were 9.3 powers of ten off on average (185% of their mean size), with a mean error of +9.3. The other methods' average misses were: PBE0-D3(BJ) 10.0, r²SCAN-D4 10.1, LC-ωPBE-D3(BJ) 10.4, CCSD(T) 9.1 (on 188). Between like-charged cases that differ only in the ion or the ligand, the 2741 changes were off by 121% of their measured mean size, and 93% of the 1754 of a power of ten or more had the right sign. Within one oxidation state, the 2708 changes were off by 120% of their measured mean size, and 93% of the 1736 of a power of ten or more had the right sign. The check of ωB97M-V, whose marks were 2 powers of ten, 50% and 85%, was missed. For the 270 with a ligand that we class, like this one, as binding by one donor, the mean error was +6.9, with a standard deviation of 5.1. For the 22 with this case's charges, the mean error was +14.4, with a standard deviation of 6.3. For the 24 with this ligand, the mean error was +8.6, with a standard deviation of 3.5. Too few have this ion to give an error for those.", "log₁₀ K of binding": {"ωB97M-V": 16.8, "PBE0-D3(BJ)": 18.3, "r²SCAN-D4": 19.4, "LC-ωPBE-D3(BJ)": 16.7}, "agreement": "The 4 methods agree in sign, and span 2.7, or 16% of ωB97M-V's value. They share the structures and the model of the water, whose errors aren't in that spread.", "in_another_continuum": {"ωB97M-V in C-PCM": 27.7}}], "free_energy's_parts_kJ_per_mol": {"ωB97M-V energy in a vacuum": -2414.8, "ωB97M-V SMD solvation": 2294.4, "B3LYP-D4 nuclear motion, with spin and symmetry": 24.6, "total with no outer waters": -95.7, "ωB97M-V change to the model with outer waters": 64.4, "total with 12 outer waters": -31.3}, "species": [{"species": "[Ti(H₂O)₆]³⁺", "spin": "doublet", "spins_tried": ["doublet"], "ωB97M-V_⟨S²⟩": 0.751, "coordination_number": 6, "shape": "octahedral", "bonds_to_the_centre": [{"donor": "H₂O", "B3LYP-D4_lengths_Å": [2.049, 2.05, 2.05, 2.051, 2.058, 2.061], "ωB97M-V_bond_orders": [0.42, 0.42, 0.42, 0.42, 0.42, 0.42]}], "ωB97M-V_charges_e": {"Ti": 1.53, "H₂O, on average": 0.25}, "ωB97M-V_spin_on_the_centre": 0.99, "most_positive_proton": {"on": "O", "ωB97M-V_charge_e": 0.458, "B3LYP-D4_bond_length_Å": 0.973}, "ωB97M-V_levels_eV": {"highest filled": -10.042, "lowest empty": -0.329}, "ωB97M-V_dipole_D": 1.3, "ωB97M-V_SMD_solvation_energy_kJ_per_mol": -1933.4, "B3LYP-D4_zero_point_energy_kJ_per_mol": 383.9, "symmetry_number": 24, "searched": {"relaxations by the learned potential": 396, "constitutions ranked by DFT": 10, "forms that DFT began to relax": 12}, "other_forms": [{"form": "[Ti(H₂O)₇]³⁺", "spin": "doublet", "shape": "capped trigonal prismatic", "donors": {"H₂O": 7}, "free_energy_above_it_with_no_outer_waters_kJ_per_mol": {"ωB97M-V": 19.2, "PBE0-D3(BJ)": 24.2, "r²SCAN-D4": 16.5, "LC-ωPBE-D3(BJ)": 26.6}}], "forms_compared_with_outer_waters": {"about": "Each is from its own search, and as DFT left it. Their free energies are by ωB97M-V and the learned potential's vibrations, and are unsure by about 10 kJ/mol. ", "forms": [{"form": "[Ti(H₂O)₆]³⁺", "spin": "doublet", "shape": "octahedral", "donors": {"H₂O": 6}, "free_energy_kJ_per_mol": 0}, {"form": "[Ti(H₂O)₇]³⁺", "spin": "doublet", "shape": "capped trigonal prismatic", "donors": {"H₂O": 7}, "free_energy_kJ_per_mol": 13}]}, "its_clusters_with_outer_waters": [{"hydrogen_bonds_given_to_the_outer_waters": 11, "hydrogen_bonds_taken_from_them": 0, "ωB97M-V_charge_on_them_e": 0.97, "B3LYP-D4_bonds_to_the_centre_Å": {"H₂O": [2.027, 2.053, 2.065, 2.067, 2.072, 2.082]}, "ωB97M-V_chemical_potential_less_that_with_no_outer_waters_kJ_per_mol": -77.7}, {"hydrogen_bonds_given_to_the_outer_waters": 12, "hydrogen_bonds_taken_from_them": 2, "ωB97M-V_charge_on_them_e": 0.96, "B3LYP-D4_bonds_to_the_centre_Å": {"H₂O": [2.046, 2.059, 2.069, 2.07, 2.08, 2.103]}, "ωB97M-V_chemical_potential_less_that_with_no_outer_waters_kJ_per_mol": -73.4}]}, {"species": "SO₄²⁻", "spin": "singlet", "ωB97M-V_most_negative_donor's_charge_e": -1.14, "ωB97M-V_levels_eV": {"highest filled": -9.054, "lowest empty": 1.174}, "ωB97M-V_dipole_D": 0.01, "ωB97M-V_SMD_solvation_energy_kJ_per_mol": -984.4, "B3LYP-D4_zero_point_energy_kJ_per_mol": 39.5, "symmetry_number": 12, "searched": {"relaxations by the learned potential": 176, "constitutions ranked by DFT": 1, "forms that DFT began to relax": 1}, "its_clusters_with_outer_waters": [{"hydrogen_bonds_given_to_the_outer_waters": 0, "hydrogen_bonds_taken_from_them": 10, "ωB97M-V_charge_on_them_e": -0.57, "ωB97M-V_chemical_potential_less_that_with_no_outer_waters_kJ_per_mol": -30.4}, {"hydrogen_bonds_given_to_the_outer_waters": 0, "hydrogen_bonds_taken_from_them": 9, "ωB97M-V_charge_on_them_e": -0.55, "ωB97M-V_chemical_potential_less_that_with_no_outer_waters_kJ_per_mol": -24.2}, {"hydrogen_bonds_given_to_the_outer_waters": 0, "hydrogen_bonds_taken_from_them": 10, "ωB97M-V_charge_on_them_e": -0.57, "ωB97M-V_chemical_potential_less_that_with_no_outer_waters_kJ_per_mol": -30.1}]}, {"species": "[Ti(SO₄)(H₂O)₅]⁺", "spin": "doublet", "spins_tried": ["doublet"], "ωB97M-V_⟨S²⟩": 0.752, "coordination_number": 6, "shape": "octahedral", "opposite_each_other": ["H₂O and H₂O", "H₂O and H₂O", "H₂O and sulfuryl O of SO₄"], "bonds_to_the_centre": [{"donor": "sulfuryl O of SO₄", "B3LYP-D4_lengths_Å": [1.899], "ωB97M-V_bond_orders": [0.76]}, {"donor": "H₂O", "B3LYP-D4_lengths_Å": [2.068, 2.07, 2.106, 2.138, 2.139], "ωB97M-V_bond_orders": [0.4, 0.39, 0.35, 0.34, 0.33]}], "ωB97M-V_charges_e": {"Ti": 1.46, "SO₄": -1.37, "H₂O, on average": 0.18}, "ωB97M-V_spin_on_the_centre": 0.99, "most_positive_proton": {"on": "O", "ωB97M-V_charge_e": 0.452, "B3LYP-D4_bond_length_Å": 0.973}, "ωB97M-V_levels_eV": {"highest filled": -9.204, "lowest empty": 0.293}, "ωB97M-V_dipole_D": 31.89, "ωB97M-V_SMD_solvation_energy_kJ_per_mol": -592.6, "B3LYP-D4_zero_point_energy_kJ_per_mol": 372.3, "symmetry_number": 4, "searched": {"relaxations by the learned potential": 220, "constitutions ranked by DFT": 22, "forms that DFT began to relax": 9}, "other_forms": [{"form": "[Ti(HSO₄)(OH)(H₂O)₄]⁺", "spin": "doublet", "shape": "octahedral", "donors": {"sulfuryl O of HSO₄": 1, "H₂O": 4, "OH": 1}, "the_ligands'_movable_protons_are_on": {"sulfuryl O": 1}, "free_energy_above_it_with_no_outer_waters_kJ_per_mol": {"ωB97M-V": 14.6, "PBE0-D3(BJ)": 15.1, "r²SCAN-D4": 14.0, "LC-ωPBE-D3(BJ)": 15.8}}, {"form": "[Ti(SO₄)(H₂O)₄]⁺", "spin": "doublet", "shape": "octahedral", "donors": {"sulfuryl O of SO₄": 2, "H₂O": 4}, "free_energy_above_it_with_no_outer_waters_kJ_per_mol": {"ωB97M-V": 11.4, "PBE0-D3(BJ)": 12.7, "r²SCAN-D4": 14.6, "LC-ωPBE-D3(BJ)": 8.6}}], "B3LYP-D4_harmonic_wavenumbers_cm⁻¹": "40 50 90 104 119 123 139 154 162 170 186 197 202 213 217 229 240 286 308 339 354 361 369 411 418 430 441 461 554 566 573 582 612 615 650 663 831 841 874 1012 1122 1202 1567 1574 1585 1591 1610 3304 3329 3728 3731 3734 3776 3777 3807 3811 3816", "B3LYP-D4_atoms_Å": "Ti 0.000 0.000 0.000; O 0.387 -1.714 0.720; S -0.377 -2.777 1.588; O -1.579 -3.118 0.808; O 0.525 -3.896 1.775; O -0.713 -2.081 2.841; O 1.762 1.002 0.412; O -1.869 -0.841 -0.610; O 0.721 -0.273 -1.921; O -0.719 0.475 1.957; O -0.888 1.838 -0.520; H -2.673 -0.345 -0.381; H -1.581 0.920 2.012; H 2.494 1.128 -0.215; H -1.851 1.925 -0.620; H 0.157 -0.430 -2.696; H 1.597 0.004 -2.238; H -0.797 -0.352 2.501; H -1.975 -1.742 -0.205; H 1.847 1.674 1.108; H -0.479 2.409 -1.193", "its_clusters_with_outer_waters": [{"hydrogen_bonds_given_to_the_outer_waters": 8, "hydrogen_bonds_taken_from_them": 4, "ωB97M-V_charge_on_them_e": 0.55, "B3LYP-D4_bonds_to_the_centre_Å": {"sulfuryl O of SO₄": [1.962], "H₂O": [2.036, 2.058, 2.087, 2.103, 2.166]}, "ωB97M-V_chemical_potential_less_that_with_no_outer_waters_kJ_per_mol": -48.4}], "the_first_cluster's_B3LYP-D4_atoms_Å": "Ti 0.000 0.000 0.000; O -0.265 -1.777 0.789; S -1.339 -2.378 1.723; O -2.642 -2.135 1.058; O -1.048 -3.791 1.885; O -1.253 -1.621 2.989; O 1.760 0.546 0.979; O -1.884 -0.455 -0.967; O 1.144 -0.643 -1.586; O -0.973 0.816 1.677; O -0.191 1.848 -0.832; H -2.462 0.338 -1.128; H -1.849 1.283 1.534; H 2.582 0.496 0.428; H -0.467 2.636 -0.295; H 0.905 -0.446 -2.547; H 2.118 -0.501 -1.490; H -1.105 0.163 2.397; H -2.388 -1.066 -0.379; H 1.719 1.459 1.400; H 0.229 2.153 -1.697; O 0.911 2.544 -3.087; H 0.638 3.409 -3.477; H 1.886 2.587 -2.952; O -0.926 3.806 0.855; H -1.783 3.498 1.205; H -1.068 4.722 0.570; O -3.384 1.727 -1.483; H -4.235 1.593 -1.929; H -2.902 2.369 -2.029; O 3.644 2.453 -2.548; H 4.191 2.366 -3.346; H 3.978 3.251 -2.107; O 0.511 -0.016 -4.045; H 0.520 0.953 -3.875; H -0.435 -0.297 -4.054; O -4.430 -0.279 2.160; H -5.306 -0.510 1.816; H -3.823 -0.956 1.786; O -1.982 -1.125 -3.714; H -1.991 -0.984 -2.742; H -2.784 -0.686 -4.035; O 1.466 2.929 2.084; H 2.162 3.576 1.894; H 0.645 3.310 1.699; O -3.276 2.047 1.286; H -3.394 2.014 0.311; H -3.812 1.287 1.625; O 0.143 4.937 -4.184; H -0.382 5.485 -3.578; H -0.424 4.825 -4.963; O 1.500 -0.897 3.537; H 1.680 -0.454 2.686; H 0.569 -1.183 3.453; O 3.624 0.224 -0.942; H 4.481 -0.225 -0.892; H 3.751 1.022 -1.511"}], "run_times": ["a search by a learned potential (OrbMol-v2, with a cheap continuum), with single points by B3LYP-D4 in C-PCM water in PySCF, 4 runs (3 to 22 atoms): 18 to 247 s each on 8 vCPUs (AMD EPYC).", "relaxation of the likeliest forms by B3LYP-D4 in C-PCM water, in PySCF, 2 runs (22 atoms): 957 to 1,148 s each on 8 vCPUs (AMD EPYC, Intel Xeon).", "a search by a learned potential (OrbMol-v2, with a cheap continuum), with single points and forces by B3LYP-D4 in C-PCM water in PySCF (22 atoms): 231 s on 8 vCPUs (AMD EPYC).", "relaxation of the likeliest forms by B3LYP-D4 in C-PCM water, in PySCF, 2 runs (3 to 5 atoms): 17 to 28 s each on 4 vCPUs (AMD EPYC).", "vibrations by B3LYP-D4 in C-PCM water, in PySCF, 2 runs (3 to 5 atoms): 5 to 33 s each on 4 vCPUs (AMD EPYC).", "def2-TZVPD single points in PySCF, in four functionals in SMD water, and in ωB97M-V also in C-PCM and a vacuum, 10 runs (3 to 24 atoms): 11 to 1,304 s each on 4 vCPUs (AMD EPYC, Intel Xeon).", "vibrations by B3LYP-D4 in C-PCM water, in PySCF, 5 runs (18 to 22 atoms): 413 to 858 s each on 16 vCPUs (AMD EPYC, Intel Xeon).", "a search of outer waters by a learned potential (OrbMol-v2, with a cheap continuum), 8 runs (41 to 58 atoms): 677 to 1,541 s each on 32 vCPUs (AMD EPYC).", "relaxation with outer waters by B3LYP-D4 in C-PCM water, in PySCF, 11 runs (41 to 58 atoms): 546 to 2,531 s each on 16 vCPUs (AMD EPYC, Intel Xeon).", "a search of outer waters by a learned potential (OrbMol-v2, with a cheap continuum), with a closed-shell stand-in for the centre, 5 runs (55 to 58 atoms): 1,305 to 1,801 s each on 32 vCPUs (AMD EPYC, Intel Xeon).", "def2-TZVPD single points in PySCF, in three functionals in SMD water, 5 runs (41 to 55 atoms): 486 to 2,302 s each on 16 vCPUs (AMD EPYC, Intel Xeon).", "def2-TZVPD single points in PySCF, in three functionals in SMD water, 3 runs (57 to 58 atoms): 938 to 1,395 s each on 32 vCPUs (AMD EPYC, Intel Xeon).", "vibrations with outer waters by B3LYP-D4 in C-PCM water, in PySCF, 13 runs (41 to 57 atoms): 1,433 to 3,862 s each on 32 vCPUs (AMD EPYC, Intel Xeon).", "a search by a learned potential (OrbMol-v2, with a cheap continuum), with single points and forces by B3LYP-D4 in C-PCM water in PySCF (24 atoms): 844 s on 16 vCPUs (AMD EPYC).", "relaxation of the likeliest forms by B3LYP-D4 in C-PCM water, in PySCF (24 atoms): 1,229 s on 16 vCPUs (AMD EPYC).", "relaxation with outer waters by B3LYP-D4 in C-PCM water, in PySCF, 2 runs (57 atoms): 2,216 to 2,437 s each on 32 vCPUs (AMD EPYC)."]}